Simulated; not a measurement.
{"formula": "IrCuZn2", "space_group": "Pmmn", "property": "electric field gradients and quadrupole couplings", "method": {"name": "r²SCAN", "program": "dft", "known_error": "These runs use's own PAW data, which differ from the ground state's."}, "notes": ["The gradients are for atoms at rest. Vzz is the tensor's principal value of largest size. A coupling is the size of eQVzz/h, for the isotope's tabulated quadrupole moment Q (Stone, IAEA, INDC(NDS)-0833, 2021).", "Spin–orbit coupling is left out, which can move the gradients at and beside Ir. In our tests it moved some heavy elements' by next to nothing, and Bi's in Bi₂Se₃ by over half."], "caution": "Some of these results are doubtful; see the notes after them.", "structure": {"origin_choice": 2, "cell": {"a": 4.294, "b": 5.414, "c": 4.508}, "sites": [["Ir", "2a", 0.25, 0.25, 0.1855], ["Cu", "2b", 0.25, 0.75, 0.1822], ["Zn", "4e", 0.25, 0.0004, 0.686]], "relaxed_in": "r²SCAN", "starting_structure": "a calculated one from the Open Quantum Materials Database"}, "values": {"sites": {"Ir": {"Vzz_1e21_V_per_m2": -5.6, "asymmetry": 0.21, "Vzz_axis": "along b (towards a neighbouring Cu)", "isotope": "191Ir", "quadrupole_coupling_size_MHz": 111, "highest_NQR_line_MHz": 55.7}, "Cu": {"Vzz_1e21_V_per_m2": -2.51, "asymmetry": 0.8, "isotope": "63Cu", "quadrupole_coupling_size_MHz": 13.3, "highest_NQR_line_MHz": 7.34}, "Zn": {"Vzz_1e21_V_per_m2": 2.42, "asymmetry": 0.22, "isotope": "67Zn", "quadrupole_coupling_size_MHz": 7.14, "highest_NQR_line_MHz": 2.12}}}, "ground_state": {"method": "r²SCAN", "program": "dft", "energy_above_hull_meV_per_atom": 25, "magnetic_order": "none"}, "notes_on_the_results": {"notes": ["By Löwdin's projections in the DFT code, Ir's d orbitals hold 8.63 electrons, and dxy + dx²−y² − (dxz + dyz)/2 − dz² is +0.02, with z along the axis of Vzz. These counts move charge from anions to cations, so they compare only between sites with like neighbours, and to about 0.03 electron. A positive imbalance makes Vzz more positive, but uneven p orbitals, which aren't counted, often outweigh it.", "The gradient at Ir is less sure than the known error says.", "At Cu and Zn, a coarser mesh of k-points may change the gradient by up to a quarter, or by 0.04 × 10²¹ V/m² where it is small.", "The remaining notes are on the crystal's structure and ground state.", "The crystal lies 25 meV per atom above another structure of this formula, one from Alexandria in space group P4/mmm."]}, "run_times": {"this_property": ["r²SCAN single point with electric field gradients (8 atoms, 3,696 k-points): 43 s on 4 vCPUs (Intel Xeon).", "r²SCAN single point with electric field gradients on a coarser k-mesh as a check (8 atoms, 1,760 k-points): 30 s on 4 vCPUs (Intel Xeon).", "r²SCAN single point (8 atoms, 864 k-points): 27 s on 4 vCPUs (Intel Xeon).", "Together these used 6.7 vCPU-minutes."]}}